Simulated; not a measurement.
{"formula": "Tl3Re2OCl10", "space_group": "I4/mmm", "property": "Bader charges", "method": {"name": "r²SCAN+rVV10, with Bader's analysis of the density", "program": "our DFT code", "known_error": "In our tests on over 100 crystals, our DFT code's and VASP's mean charges of an element differed by 0.01 e in the median, and by about 0.3 e at most, in perchlorates, where our DFT code's match a calculation with all the electrons."}, "notes": ["Sites are numbered by element in the order of the structure's list, and are given only where an element's atoms differ by 0.05 e or more.", "A range is over the atoms of one site, which the magnetic order or its distortion makes unlike.", "A Bader charge is not an oxidation state: in a salt it's usually smaller, and in an alloy it also counts how the atoms share the space.", "Our own script averages the atoms' charges, and gives any maximum of the density on a bond between two like atoms of a non-metal or metalloid to those atoms.", "The values leave out spin–orbit coupling.", "The remaining notes are on the crystal's structure and ground state.", "Without a U, the gap in r²SCAN+rVV10 of a compound with moments on an open d shell can be several times too narrow.", "The magnetic orders were compared without spin–orbit coupling, which is strong on Re, and can change which is lowest.", "r²SCAN+rVV10 can choose the wrong magnetic order, or give one to a crystal that really has none."], "caution": "The crystal's structure or ground state is in some doubt; see the notes after the results.", "structure": {"cell": {"a": 6.959, "c": 17.197}, "sites": [["Tl", "2a", 0, 0, 0], ["Tl", "4d", 0, 0.5, 0.25], ["Re", "4e", 0, 0, 0.3933], ["O", "2b", 0, 0, 0.5], ["Cl", "4e", 0, 0, 0.2549], ["Cl", "16m", 0.2387, 0.2387, 0.3867]], "relaxed_in": "r²SCAN+rVV10", "starting_structure": "a calculated one, made by putting other elements into a structure from the Materials Project or the Crystallography Open Database and relaxing it with the learned potential PET-OMat"}, "values": {"mean_charges_e": {"Tl": 0.81, "Re": 2.04, "O": -0.92, "Cl": -0.56}, "charges_of_unlike_sites_e": {"Re": {"from": 1.99, "to": 2.08}, "Cl1": -0.59, "Cl2": -0.55}, "mean_basin_volumes_Å3": {"Tl": 29.4, "Re": 12.5, "O": 13.2, "Cl": 27.8}}, "ground_state": {"method": "r²SCAN+rVV10", "program": "our DFT code", "energy_above_hull_meV_per_atom": 39, "magnetic_order": "antiferromagnetic"}, "notes_on_the_results": {"notes": ["The basins leave out 3% of the cell, where the density is under 0.001 electrons per bohr³.", "The remaining notes are on the crystal's structure and ground state.", "A distortion to a lower symmetry shifts atoms by up to 0.04 Å, which is averaged out in the structure that is given.", "The ground state's band edges weren't searched for again with spin–orbit coupling, so its gap with that may be too wide."]}, "run_times": {"this_property": ["Our DFT code, r²SCAN+rVV10 single point with Bader charges (32 atoms, 64 k-points, spin-polarised): 1.9 min on 16 vCPUs (AMD EPYC)."]}}